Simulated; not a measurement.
{"formula": "LuNb6Cl18", "space_group": "R-3", "property": "a calculation that gave no result", "of": {"calculation": "the phonons' Boltzmann equation", "settings": {"functional": "r2SCAN", "temperature": 300, "grain": 100}}, "method": {"name": "the phonons' Boltzmann equation, for the crystal as relaxed in r²SCAN+rVV10", "program": "dft"}, "notes": ["The remaining notes are on the crystal's structure and ground state.", "r²SCAN+rVV10 can choose the wrong magnetic order, or give one to a crystal that really has none."], "caution": "The crystal's structure or ground state is in some doubt; see the notes after the results.", "structure": {"cell": {"a": 9.215, "c": 25.175}, "sites": [["Lu", "3a", 0, 0, 0], ["Nb", "18f", 0.0421, 0.202, 0.5479], ["Cl", "18f", 0.0338, 0.2452, 0.9411], ["Cl", "18f", 0.0484, 0.2341, 0.3892], ["Cl", "18f", 0.0533, 0.2462, 0.1674]], "relaxed_in": "r²SCAN+rVV10", "starting_structure": "a calculated one from the Materials Project"}, "ground_state": {"method": "r²SCAN+rVV10", "program": "dft", "energy_above_hull_meV_per_atom": 0, "magnetic_order": "ferromagnetic", "kind_of_order_is_decided_in_this_method": false}, "notes_on_the_results": {"notes": ["The conductivity isn't settled, since in 1 of the first 2 pairs of displaced supercells the electrons settled with other magnetic moments than the crystal's at rest.", "The remaining notes are on the crystal's structure and ground state.", "In r²SCAN+rVV10, a gap as narrow as this crystal's is often half the real one, or less."]}, "run_times": {"this_calculation": ["Drawing of randomly displaced supercells: 2 s on 4 vCPUs (AMD EPYC).", "r²SCAN+rVV10 single point, 4 runs (spin-polarised): from 81 s (75 atoms, 18 k-points) to 1.9 min (125 atoms, 6 k-points) on 16 vCPUs (AMD EPYC), summing to 6.7 min.", "Together these used 1.8 vCPU-hours."]}}